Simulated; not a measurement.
{"formula": "Y5Pd2Ga", "space_group": "I4/mcm", "property": "a calculation that gave no result", "of": {"calculation": "magnetocrystalline anisotropy", "settings": {"functional": "r2SCAN", "self-consistent": false}}, "method": {"name": "magnetocrystalline anisotropy, for the crystal as relaxed in r²SCAN", "program": "dft"}, "caution": "The crystal's structure or ground state is in some doubt; see the notes after the results.", "structure": {"cell": {"a": 7.719, "c": 13.456}, "sites": [["Y", "4c", 0, 0, 0], ["Y", "16l", 0.1615, 0.6615, 0.1441], ["Pd", "8h", 0.3674, 0.8674, 0], ["Ga", "4a", 0, 0, 0.25]], "relaxed_in": "r²SCAN", "starting_structure": "a calculated one from the Alexandria database"}, "ground_state": {"method": "r²SCAN", "program": "dft", "energy_above_hull_meV_per_atom": 29, "magnetic_order": "ferromagnetic", "kind_of_order_is_decided_in_this_method": false}, "notes_on_the_results": {"notes": ["The anisotropy is not settled, since the spins' response to spin–orbit coupling could not be solved.", "The remaining notes are on the crystal's structure and ground state.", "The magnetic order is undecided, since a rougher run with opposed spins, which are slight within the atomic spheres, ended near or below parallel spins and wasn't followed up. DFT often gives a metal weak moments that the real one lacks, so this one's may not be real."]}, "run_times": {"this_calculation": ["r²SCAN single point with force-theorem magnetic anisotropy, stopped by an error (16 atoms, 5×5×5 k-mesh, spin-polarised): 71 s on 16 vCPUs (AMD EPYC)."]}}